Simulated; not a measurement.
{"formula": "TiIr", "space_group": "Pm-3m", "property": "surface energy and work function", "of": {"face": "(1 0 0)", "termination": "half a plane of Ir, with Ti at 1.55 Å beneath it as cut"}, "method": {"name": "r²SCAN on a slab", "program": "dft", "known_error": "In our r²SCAN tests on four faces of Fe and Ni, work functions were 0.25 to 1.0 eV too low, and Fe's mean surface energy matched measurement; other magnets' are untested."}, "notes": ["The slab was started in the crystal's magnetic order, and no other was tried at the face.", "The surface stress is rough: in our test on one face of a metal, it went from 0.8 to 1.9 N/m with the mesh and the thickness.", "The moments are sizes, for each element's outermost atoms, however deep those lie. Each is within a sphere whose radius is about 0.4 of its atom's shortest bond, so a change in that bond at the face changes the value by that alone.", "The cut leaves half of one plane on each side, and a face that ends in a whole plane can have very different values.", "The cut breaks 41.5 Ti–Ir (2.69 Å), 31.1 Ir–Ir (3.11 Å) and 10.4 Ti–Ti (3.11 Å) bonds per nm², for the two new faces together.", "The slab is bare and stoichiometric. A learned potential (PET-OMat) chose its cut and starting positions, from which r²SCAN relaxed it, with its middle held. A reconstruction may have been missed, and no other thickness was tried.", "The values leave out spin–orbit coupling.", "The remaining notes are on the crystal's structure and ground state.", "A real form can lie above another if it is made at high pressure or temperature. DFT can also misrank two forms, as r²SCAN puts rutile above anatase, and hcp Co above bcc.", "The magnetic orders were compared without spin–orbit coupling, which is strong on Ir, and can change which is lowest."], "caution": "The crystal's structure or ground state is in some doubt; see the notes after the results.", "structure": {"cell": {"a": 3.106}, "sites": [["Ti", "1a", 0, 0, 0], ["Ir", "1b", 0.5, 0.5, 0.5]], "relaxed_in": "r²SCAN", "starting_structure": "a calculated one from the Materials Project", "slab": {"atoms": 20, "thickness_A": 15.5, "surface_cell": {"a": 4.39, "b": 4.39, "gamma": 90.0}}}, "values": {"surface_energy_J_per_m2": 2.22, "work_function_eV": 4.52, "tensile_surface_stress_averaged_over_directions_N_per_m": 3.7, "outer_atoms_move_out_from_slab_middle_A": {"Ir": -0.25}, "moment_within_spheres_of_topmost_atoms_μB": {"Ir": 0.24}, "their_moment_within_spheres_in_the_crystal_μB": {"Ir": 0.46}}, "ground_state": {"method": "r²SCAN", "program": "dft", "energy_above_hull_meV_per_atom": 112, "magnetic_order": "ferromagnetic"}, "notes_on_the_results": {"notes": ["Another cut of this face gives 2.35 J/m².", "The remaining notes are on the crystal's structure and ground state.", "The crystal lies 112 meV per atom above another structure of this formula, one from OQMD in space group Cmmm.", "DFT often gives a metal weak moments that the real one lacks, so this one's may not be real."]}, "run_times": {"this_property": ["The learned potential PET-OMat, first guess at the structure, which DFT may not use (2 atoms): 8 s on 4 vCPUs (AMD EPYC).", "The learned potential PET-OMat, screening and relaxations of candidate slabs, 3 runs (at most 96 atoms): from 24 s (1 face) to 66 s (7 faces) on 16 vCPUs (AMD EPYC), summing to 2.0 min.", "r²SCAN relaxation in a fixed cell, 11 runs (spin-polarised, cell with vacuum): from 31 s (14 atoms, 108 k-points, 5 steps) to 3.8 min (28 atoms, 45 k-points, 9 steps) on 16 vCPUs, summing to 14 min.", "r²SCAN single point, 6 runs (cell with vacuum): from 34 s (14 atoms, 169 k-points, spin-polarised) to 61 s (20 atoms, 169 k-points, spin-polarised) on 16 vCPUs, summing to 4.7 min.", "r²SCAN single point, 5 runs: from 23 s (4 atoms, 3,549 k-points, spin-polarised) to 2.9 min (4 atoms, 3,848 k-points, spin-polarised) on 4 vCPUs, summing to 6.3 min.", "Together these used 6.1 vCPU-hours.", "These runs were for 6 cuts of its faces together."]}}